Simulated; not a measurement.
{"formula": "In2Te3", "space_group": "Imm2", "property": "the electronic and static permittivities, Born charges and optical vibrations at Γ", "method": {"name": "the dielectric response, starting from the crystal as relaxed in RPBE", "program": "our DFT code", "as_run": ["Our DFT code calculated the response to a field and the vibrations at Γ by perturbation theory in RPBE, for the relaxed crystal. The k-mesh may be coarse for the vibrations. It wasn't refined further, since a small error in their forces would change the static permittivity by under 4%."], "in_general": "Perturbation theory gives the electronic permittivity and, except in most magnets, the Born charges. Where it can't take the ground state's functional, another stands in. Harmonic vibrations give the ions' part. Against measurements, r²SCAN's electronic permittivity was typically 5% off (HSE06's 2%), at worst 31% high or 66% low, and the top frequency 3%. Across 120 crystals, r²SCAN's static permittivity was typically 4% off below 20, and 21% above. Our DFT code gives the electrons' response and force constants. A repeat uses VASP. Our own scripts take slopes where runs give only forces or Berry phases, impose symmetry and sum rules, find the modes, and apply Gonze and Lee's formulas.", "caveats": ["In our tests r²SCAN's ε∞ was 7% above measurement in GaAs, but 29% in Cu₂O, whose band edge has d states.", "The real crystal is zinc blende with a third of its In sites empty, at random or in a large superstructure. This is a small ordered model of it, in Imm2."]}, "notes": ["Our DFT code calculated the response to a field and the vibrations at Γ by perturbation theory in RPBE, for the relaxed crystal. The k-mesh may be coarse for the vibrations. It wasn't refined further, since a small error in their forces would change the static permittivity by under 4%."], "caution": "Some of these results are doubtful; see the notes after them.", "values": {"electronic_permittivity": null, "static_permittivity": null, "refractive_index": null, "birefringence": null, "lowest_optical_vibration_at_Γ_in_cm⁻¹": null, "highest_vibration_at_Γ_without_the_longitudinal_shift_in_cm⁻¹": null, "highest_vibration_at_Γ_with_the_longitudinal_shift_in_cm⁻¹": null}, "structure": {"cell": {"a": 4.548, "b": 13.802, "c": 6.683}, "sites": [["In", "4d", 0, 0.1611, 0], ["Te", "2a", 0, 0, 0.2511], ["Te", "4d", 0, 0.341, 0.2248]], "relaxed_in": "RPBE", "starting_structure": "a calculated one from the Materials Project"}, "notes_on_the_results": {"notes": ["This tool's values are printed only as calculated, and are too unsure to count as results. In RPBE the least direct gap is only 0.29 eV, which is under the limit that we set for relying on the response to a field.", "Electronic permittivity ε∞, with the ions held: 9.60 along a, 8.84 along b and 8.49 along c, with a mean of 8.98. Well below the gap and above the vibrations, the mean gives a refractive index of 2.996, and the birefringence is 0.184. In RPBE, whose gaps are usually too narrow, the least direct gap is only 0.29 eV, so the index and the figures that follow from it may be too large. In our tests r²SCAN's ε∞ was 7% above measurement in GaAs, but 29% in Cu₂O, whose band edge has d states.", "Born charges in e, as means over directions: In +2.84, Te1 −1.63 (principal values −2.62, −1.54 and −0.75), Te2 −2.02 (principal values −2.64, −2.41 and −1.00). For a shift and a field along c they are +2.58, −1.54 and −1.81.", "Static permittivity, with the ions free and the cell held: 16.6 along a, 11.6 along b and 11.6 along c, with a mean of 13.3. Of the 4.32 that the ions add to the mean, 1.40 comes from the vibration at 121 cm⁻¹ (kinetic energy 52% In and 48% Te), 0.95 from that at 24 cm⁻¹ (89% Te and 11% In) and 0.60 from that at 142 cm⁻¹ (56% Te and 44% In). The polar vibrations' mean frequency, weighted by what each adds and taken over inverse squares, is 48 cm⁻¹.", "Optical vibrations at Γ, without the longitudinal shift, in cm⁻¹: 24*, 45, 59*, 67*, 80*, 118*, 121*, 122, 142*, 143*, 165*, 169*. Those marked * are infrared-active. The lowest one's kinetic energy is 89% Te and 11% In, and the highest one's 64% In and 36% Te. With the field that a long polar wave brings, the highest frequency in any direction is 181 cm⁻¹, and that vibration's kinetic energy is 56% In and 44% Te."], "on_the_method": {"caveats": ["This tool's values are printed only as calculated, and are too unsure to count as results.", "In RPBE, whose gaps are usually too narrow, the least direct gap is only 0.29 eV, so the index and the figures that follow from it may be too large."]}}, "run_times": {"this_calculation": ["Our DFT code, RPBE DFPT Γ-point phonons, permittivity and Born charges with their ground state (5 atoms, 192 k-points, 4,608-point k-mesh for the field's response in a reduced basis): 21 min on 32 vCPUs (AMD EPYC)."]}}